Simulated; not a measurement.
{"formula": "RbTi2Br9", "space_group": "P2/c", "property": "point defect", "of": {"defect": "Ta on Ti's site"}, "method": {"name": "HSE06 supercell at one k-point, with the atoms held where r²SCAN+rVV10 left them after a search in PBEsol, and corrected for its size", "program": "VASP 6.6.1, with our DFT code for the band gap and the permittivities, and pydefect 0.10.1 for the correction"}, "notes": ["Charges from +1 to −1 were calculated, in a supercell of 48 atoms whose images lie 11.6 Å apart. There, at one mean-value k-point, away from Γ, VASP relaxed eleven defect structures with PBEsol, and then, with r²SCAN+rVV10, the best at each charge that the defect held. A relaxation stops, often at its first step in the second functional, once it is predicted to gain under 4 meV more in the first or 8 meV in the second, and that gain is counted. One that runs out of steps may have up to 50 meV left. The size correction (after Kumagai and Oba) uses a static permittivity of 6.6 to 10.7 by axis.", "Where Ta has a partly filled d or f shell, its levels are less sure, since its structures and spins come from semilocal functionals, and a hybrid too can misplace such a shell.", "Only the nearest neighbours are listed, so longer bonds may be left out.", "The remaining notes are on the crystal's structure and ground state.", "The gap of a halide in r²SCAN+rVV10 is typically 25 to 35% too narrow, by our tests."], "caution": "Some of these results are doubtful; see the notes after them.", "structure": {"cell": {"a": 9.571, "b": 6.518, "c": 12.564, "beta": 113.09}, "sites": [["Rb", "2e", 0, 0.0856, 0.25], ["Ti", "4g", 0.3233, 0.245, 0.6321], ["Br", "2f", 0.5, 0.4571, 0.25], ["Br", "4g", 0.1067, 0.3985, 0.6534], ["Br", "4g", 0.2036, 0.0782, 0.0553], ["Br", "4g", 0.2944, 0.4022, 0.4541], ["Br", "4g", 0.4112, 0.0904, 0.8443]], "relaxed_in": "r²SCAN+rVV10", "starting_structure": "a guess, made by putting other elements into another crystal's structure, and relaxing or resizing it with learned potentials"}, "values": {"host_band_gap_eV": 2.69, "stable_charges": [1, 0], "transition_levels": [{"charges": "+1/0", "above_valence_band_eV": 1.73, "below_conduction_band_eV": 0.96}]}, "ground_state": {"method": "r²SCAN+rVV10", "program": "our DFT code", "energy_above_hull_meV_per_atom": 5, "magnetic_order": "none"}, "notes_on_the_results": {"notes": ["VASP then ran HSE06 on three of the defect's structures and on the perfect cell, with the atoms held. Those are the states that were stable in r²SCAN or might become so, with any other spin that lay lowest in PBEsol but that neither of the two could hold, and the hybrid hasn't tested any other charge. The valence-band top is the perfect cell's highest level, moved by r²SCAN's step from its k-point to the true top, and the gap of 2.7 eV is HSE06's by our DFT code.", "As the Fermi level rises through the gap, the defect's charge goes from +1 to 0. (+1/0) lies 1.73 eV above the valence-band top and 0.96 eV below the conduction-band bottom. No negative state was found to be stable in the gap (though the crossing (0/−1) lies only 0.09 eV inside the conduction band).", "Counting from the valence-band top, the study from r²SCAN+rVV10's energies, in the same gap, has (+1/0) at 1.77 eV; (0/−1) at 2.55 eV.", "At a charge of +1, it has 6 Br at 2.42 to 2.65 Å, where Ti had 6 Br at 2.38 to 2.66 Å. At a charge of 0, with one unpaired electron and 75% of the atoms' spin on one Ti, it has 6 Br at 2.46 to 2.62 Å, where Ti had 6 Br at 2.38 to 2.66 Å.", "At a charge of −1, HSE06 leaves a force of 1.1 eV/Å, net of any in the perfect cell, on an atom of a localised state that misses being stable by 0.09 eV, so that state might gain up to some tenths of an eV by relaxing.", "HSE06 often makes so wide a gap too narrow, by a few tenths of an eV or, in the widest, by over 2 eV, so levels may lie further from one edge or both than is given, and one just inside the true gap may be missed."], "on_the_method": {"known_error": "Twenty donors' levels were 0.13 eV from measured ones on average, but the eight deeper than 0.1 eV were 0.3 off and the worst 1.2."}}, "run_times": {"this_property": ["Our DFT code, r²SCAN single point (24 atoms, 12 k-points): 10 s on 4 vCPUs (Intel Xeon).", "Our DFT code, r²SCAN single point (24 atoms, 60 k-points): 14 s on 16 vCPUs (Intel Xeon).", "Our DFT code, r²SCAN single point with band energies, 4 runs (24 atoms): from 10 s (45 k-points, bands at 4 k-points) to 16 s (12 k-points, bands at 55 k-points) on 16 vCPUs, summing to 54 s.", "Our DFT code, HSE06 single point with band energies (24 atoms, 12 k-points, bands at 3 k-points): 2.4 min on 32 vCPUs (Intel Xeon).", "Our DFT code, r²SCAN DFPT Γ-point phonons, permittivity and Born charges with their ground state (24 atoms, 24 k-points, further k-points of its own for the field's response): 94 s on 16 vCPUs (AMD EPYC).", "pydefect, finite-size charge corrections, 12 runs: 2 to 3 s each on 4 vCPUs (AMD EPYC), summing to 25 s.", "Its runs, timed or not, include those on the perfect crystal, and the semilocal search for the defect's structures."]}}